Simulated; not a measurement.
{"material": "amorphous Cu₅₁La₄₉", "family": "amorphous metals", "design": {"base": "Cu", "second": "La", "second_percent": 49, "third": null, "third_percent": 0, "fourth": null, "fourth_percent": 0}, "nominal_atomic_percent": {"Cu": 51.0, "La": 49.0}, "method": "The learned potential PET-MAD-S 1.6 cooled 6 melts of about 100 atoms (starting temperature 1300 to 1500 K) at 10 to 11 K/ps, with its pressure corrected to DFT's, to 45% of their starting temperature, and then to 300 K in a few ps. r²SCAN then relaxed each glass's atoms and volume at 0 K. So fast a quench leaves more disorder than a real glass has, and the composition may really crystallise or unmix. VASP then calculated the cells in r²SCAN at one k-point, without spin. A cell counts as relaxed if no force is over 0.15 eV/Å. A learned potential proposes how the ions follow a strain, and directions in which it slides are pinned. That can leave one cell's modulus a fifth too high. The moduli are Voigt's averages, an upper bound. Neighbours are counted within the mean of their solid-angle shells, and their means are over the atoms. The mean bond length averages each kind of bond's median. In the list of neighbours alone, the pairs of La with any metal are instead counted up to the first minimum in each pair's radial distribution function, pooled over our metallic glasses: 4.14 Å for Cu–La and 4.76 Å for La–La. Those minima are broad, and cutoffs that were 0.1 Å shorter would lower the count around La by 3%. The longest of those pairs needn't touch. The solid-angle shells leave out a large atom's furthest neighbours, so the mean coordination number is under this list's average of 13.1, and the mean bond length is shorter than it would be over this list's pairs. Counts up to those minima weren't in the check against measurements. The formation energy is from the elements' crystals and molecules, whose runs had their own cutoff and k-meshes, with no correction.", "check_against_measurements": {"summary": "Against measurements on amorphous metals, this method's mean error, and its root-mean-square error in a change, were: density 3% high and 9% (31 cases); Young's modulus 9% low and 17% (58 cases, and 2 with no value). Over amorphous materials of all sorts, they were 1% high and 2% for 50 bond lengths, and 1% high and 13% for 53 coordination numbers. No formation energy or thermal conductivity was compared. Magnetisations were compared almost only for alloys rich in Fe, Co and Ni. The spins start parallel, so a dilute alloy can keep a moment here and really be no ferromagnet, as Co₄₅Y₅₅ did, with 0.12 T.", "properties": {"density": {"bar": "missed, with an error in a change of 9%, against a bar of 5.5% and 80% for predicting no change", "least_change_taken_as_resolved": "10%"}, "Young's modulus": {"bar": "missed, with an error in a change of 17% (20% among films), against a bar of 11% and 81% for predicting no change", "least_change_taken_as_resolved": "22%"}}}, "density_g_per_cm3": {"mean": 6.872, "standard_error": 0.017, "cells": 6}, "youngs_modulus_gpa": null, "mean_coordination": {"mean": 11.44, "standard_error": 0.056, "cells": 6}, "mean_bond_length_angstrom": {"mean": 3.204, "standard_error": 0.004, "cells": 6}, "formation_energy_ev_per_atom": {"mean": -0.076, "standard_error": 0.002, "cells": 6}, "reuss_lower_bound_on_youngs_modulus_gpa": null, "neighbours": {"Cu": {"Cu": {"number": 3.425, "median_distance_angstrom": 2.578}, "La": {"number": 6.719, "median_distance_angstrom": 3.12}}, "La": {"Cu": {"number": 6.993, "median_distance_angstrom": 3.12}, "La": {"number": 9.082, "median_distance_angstrom": 3.885}}}, "notes_on_the_results": {"why_null": "Values of youngs_modulus_gpa and reuss_lower_bound_on_youngs_modulus_gpa that aren't known to be sound are left out."}, "run_times": ["melt and quench on the learned potential PET-MAD-S 1.6 (with VASP's single points, to correct its pressure), 6 runs (100 atoms): 5,275 to 12,085 s each on 4 vCPUs (AMD EPYC, Intel Xeon).", "r²SCAN relaxation in VASP, 6 runs (100 atoms): 2,940 to 5,247 s each on 16 vCPUs (AMD EPYC, Intel Xeon).", "r²SCAN elastic constants in VASP, 6 runs (100 atoms): 6,962 to 10,838 s each on 16 vCPUs (AMD EPYC)."]}